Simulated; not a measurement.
{"subject": "A step of wet etching: the Si–H bond of Si(SiH₃)₃–H, attacked in water by water, with 1 further water molecule", "context": "The cluster is a free molecule that stands for one site of silicon, with no lattice to hold it. The etchant is met in rinses and every aqueous bath. Clusters and etchants are crossed systematically, so this needn't be a workable etch, and one step's rate isn't a film's etch rate.", "cluster_smiles": "[SiH3][Si:1]([SiH3])([SiH3])[H:2]", "etchant_smiles": "[OH2:3]", "numbered_atoms": "1 is the centre, 2 leaves it, and 3 or an atom like it attacks. Protons on N, O, S and halogens are free to move, so the names are of the starting forms.", "total_charge": 0, "method": {"search": "A learned potential (OrbMol-v2), with a correction for the solvent that we fitted to DFT, searched at random for the complexes, intermediates and saddles, with protons passing directly or by way of the other molecules. It kept only paths on which the named etchant breaks the named bond, though a water may bind the centre too, and which leave the cluster's other bonds whole. So an attack by another of the molecules, on another bond or on a capping group may be faster. Most of that search ran on a quicker network that we taught to copy the potential, which then refined the lowest. All structures are closed shells, so no path by way of radicals, or of the solid's own electrons and holes, was searched.", "structures_and_vibrations": "B3LYP-D4 in PySCF, in a C-PCM continuum of water with SMD's radii (but at least 2 Å for metals), then converged the lowest candidates, followed each saddle downhill to both its ends by relaxations in short steps, and gave the vibrations, by differences of its forces. Its basis is def2-SVP on H to F, and def2-TZVP on heavier atoms without the main groups' f functions, with diffuse functions on N, chalcogens and halogens. Every structure, vibration and energy here is from DFT or beyond. ", "energies": "Final energies are single points by PySCF, in the def2-TZVPD basis with density fitting, in SMD's continuum of water at 25 °C, with SMD18's radii for Br and I and at least 2 Å for each metal. Elements past Kr have def2's scalar-relativistic core potentials, and there is no other relativity, no spin–orbit coupling and no counterpoise correction. The second continuum is C-PCM, with 1.2 times the van der Waals radii (1.32 Å for H, and at least 2.4 Å for metals) and no surface tensions. The values in a vacuum are on the same structures. There most ions with two or more negative charges don't bind their last electrons, which only the basis holds in. CCSD(T) is a composite estimate of its basis limit in a vacuum, with ωB97M-V's solvation energy added: Hartree–Fock in quadruple zeta, MP2's correlation extrapolated from triple and quadruple zeta (both by PySCF), and Psi4's DLPNO-CCSD(T) less its local MP2 in triple zeta, with its normal cut-offs, but for a tight one on pairs and looser ones on triples. The bases are jun-cc-pV(n+d)Z for H, B to F and Al to Cl, cc-pwCVnZ for the d block, and aug-cc-pwCVnZ less its highest diffuse shell for the heavier p block, with core potentials from Cu on. The d block's outer cores and the heavier p block's d shells are correlated, and other cores are frozen. On 14 small reactions of ours, the local approximation was 0.014 eV (0.6% of their mean size) from canonical CCSD(T) on average, and at most 0.04 eV (3%), and bound every complex a little too weakly.", "charges_and_bond_orders": "Charges, Wiberg's bond orders (both in intrinsic atomic orbitals) and frontier levels are ωB97M-V's in SMD. Atoms are numbered by their lines in that point's own structure, and angles are in degrees.", "free_energies": "A free energy adds to each method's energy the zero-point and thermal terms of a rigid rotor and harmonic oscillator, with Grimme's free-rotor entropy for soft modes, at 1 mol/L. Each state is the lowest arrangement that was found for it, with no symmetry number or entropy of conformers, so values are for one bond. Changes of conformer and of hydrogen bonds, the moves of protons away from an intermediate's centre or within the reactants' and products' complexes, and a metal's uptake of water are all taken to be fast.", "barriers_and_rates": "The barrier is the largest rise in free energy along the path, from the separate reactants, their complex, or any intermediate that is reached before that rise's top. B3LYP-D4, with estimated thermal terms, judges which minima off the path are so reached. But where such a minimum seemed deep enough to raise the barrier, and its way in lay within about 30 kJ/mol of that top, ωB97M-V at 25 °C settles it for all methods. Every method's barrier is along the path that is lowest by ωB97M-V, which needn't be its own lowest. Rates are Eyring's, with no tunnelling or recrossing. The continuum is that of pure water at 25 °C at every temperature, which is a rough stand-in for a hot or concentrated bath, and its own entropy is counted in the energy. Bringing molecules together costs a gas's entropy here, so a barrier from the separate reactants probably grows too fast with temperature, by roughly 15 kJ/mol in 100 K, and these rates give no reliable activation energy."}, "known_errors": "These calculations missed their check against measurements, in every method. On 31 measured rates of molecules in water, ωB97M-V's barriers are 13 kJ/mol (17%) off on average, which is over a hundredfold in rate. It orders 49 of 53 clearly different pairs of molecules' rates rightly, but its differences are about as far off as the measured ones are large. Against 19 etch rates of Si, Ge and their compounds, each taken as one site's barrier, it's 27 kJ/mol (30%) off, and orders only 16 of 21 clear pairs rightly, so it doesn't predict selectivities. Its 22 activation energies are 30 kJ/mol (51%) too low on average. No molecule tested an oxidation, fluoride's attack on Si, or any bond of Si or Ge but Si–O, and nothing tested HfO₂, ZrO₂, a low-k film or any III–V compound but AlN. For Si–Si and Si–H bonds, ωB97M-V's barriers are 4 kJ/mol (5%) off on average against five etch rates of silicon, in baths with no oxidant. In our own tests, three new searches in place of the one, with an earlier and less thorough way of following them up, moved 102 barriers by 4 kJ/mol (6%) on average, 13 of them by over 10, and by at most 26. Converging and vibrating the structures again in a triple-zeta basis on every atom moved 21 smaller cases' barriers by 1.2 kJ/mol (1.4%) on average, and by at most 4. The forces leave out the grid's response. Adding it, on a finer grid, moved 34 structures' free energies by 0.3 kJ/mol on average (0.4% of a typical barrier), and by at most 3.", "separate_reactants": {"about": "The zero of every level is the cluster alone at 1 mol/L, and the etchant together with its waters at 27.7 mol/L, which is pure water's 55.3 shared among such clusters, each in the continuum.", "cluster": {"centre": "Si2", "centre's_charge": -0.0, "centre's_neighbours": [{"atoms": "Si2–H8", "group": "H, which leaves", "length_ang": 1.491, "bond_order": 0.96, "charge": -0.09}, {"atoms": "Si2–Si1", "group": "SiH₃", "length_ang": 2.346, "bond_order": 1.0, "charge": 0.41, "angle_from_the_leaving_atom": 109}, {"atoms": "Si2–Si3", "group": "SiH₃", "length_ang": 2.346, "bond_order": 1.0, "charge": 0.41, "angle_from_the_leaving_atom": 109}, {"atoms": "Si2–Si4", "group": "SiH₃", "length_ang": 2.346, "bond_order": 1.0, "charge": 0.41, "angle_from_the_leaving_atom": 109}], "highest_filled_eV": -9.767, "lowest_empty_eV": 1.078}, "etchant_with_its_waters": {"molecules": "2 H₂O", "highest_filled_eV": -11.431}}, "mechanism": "direct: no adduct of the new group was found to lie on the path", "lowest_path_found": [{"point": "the reactants' complex", "molecules": "Si₄H₁₀ + 2 H₂O", "free_energy_at_25_C_kJ_per_mol": {"ωB97M-V": 20.7, "PBE0-D3(BJ)": 19.2, "r²SCAN-D4": 20.1, "LC-ωPBE-D3(BJ)": 19.6, "CCSD(T)": 22.3, "ωB97M-V in C-PCM": 26.6}, "energy_without_thermal_terms_by_ωB97M-V_kJ_per_mol": -14.6, "centre": "Si2", "centre's_charge": -0.01, "centre's_neighbours": [{"atoms": "Si2–H5", "group": "H, which leaves", "length_ang": 1.49, "bond_order": 0.96, "charge": -0.09}, {"atoms": "Si2–Si1", "group": "SiH₃", "length_ang": 2.347, "bond_order": 1.0, "charge": 0.42, "angle_from_the_leaving_atom": 109}, {"atoms": "Si2–Si3", "group": "SiH₃", "length_ang": 2.347, "bond_order": 1.0, "charge": 0.41, "angle_from_the_leaving_atom": 110}, {"atoms": "Si2–Si4", "group": "SiH₃", "length_ang": 2.346, "bond_order": 1.0, "charge": 0.41, "angle_from_the_leaving_atom": 109}]}, {"point": "saddle 1", "what": "Between the two ends of its descents, Si2–O7 forms, Si2–H5 breaks, H17 moves from O6 to H5 and H19 moves from O7 to O6.", "unstable_mode_per_cm": "562i", "that_mode_mostly_changes": ["H5–H17", "Si2–H5"], "free_energy_at_25_C_kJ_per_mol": {"ωB97M-V": 175.2, "PBE0-D3(BJ)": 163.4, "r²SCAN-D4": 154.4, "LC-ωPBE-D3(BJ)": 181.2, "CCSD(T)": 188.8, "ωB97M-V in C-PCM": 178.8}, "energy_without_thermal_terms_by_ωB97M-V_kJ_per_mol": 139.6, "centre": "Si2", "centre's_charge": 0.46, "centre's_neighbours": [{"atoms": "Si2–H5", "group": "H, which leaves", "length_ang": 1.712, "bond_order": 0.45, "charge": -0.31}, {"atoms": "Si2–Si1", "group": "SiH₃", "length_ang": 2.44, "bond_order": 0.79, "charge": 0.21, "angle_from_the_leaving_atom": 176}, {"atoms": "Si2–Si3", "group": "SiH₃", "length_ang": 2.353, "bond_order": 0.94, "charge": 0.35, "angle_from_the_leaving_atom": 84}, {"atoms": "Si2–Si4", "group": "SiH₃", "length_ang": 2.352, "bond_order": 0.94, "charge": 0.34, "angle_from_the_leaving_atom": 84}, {"atoms": "Si2–O7", "group": "OH", "length_ang": 1.75, "bond_order": 0.59, "charge": -0.85, "hydrogen_bonds_accepted": 1, "angle_from_the_leaving_atom": 83}], "other_changing_bonds": [{"atoms": "H5–H17", "length_ang": 1.241, "bond_order": 0.2}, {"atoms": "O6–H17", "length_ang": 1.077, "bond_order": 0.59}, {"atoms": "O6–H19", "length_ang": 1.034, "bond_order": 0.63}, {"atoms": "O7–H19", "length_ang": 1.543, "bond_order": 0.18}]}, {"point": "the products' complex", "molecules": "Si₄H₁₀O + H₂ + H₂O", "free_energy_at_25_C_kJ_per_mol": {"ωB97M-V": -18.7, "PBE0-D3(BJ)": -14.1, "r²SCAN-D4": -23.6, "LC-ωPBE-D3(BJ)": -15.3, "CCSD(T)": -15.6, "ωB97M-V in C-PCM": -22.0}, "energy_without_thermal_terms_by_ωB97M-V_kJ_per_mol": -34.8, "centre": "Si2", "centre's_charge": 0.52, "centre's_neighbours": [{"atoms": "Si2–H5", "group": "H₂, which leaves", "length_ang": 4.385, "bond_order": 0, "charge": 0.0}, {"atoms": "Si2–Si1", "group": "SiH₃", "length_ang": 2.357, "bond_order": 0.95, "charge": 0.34}, {"atoms": "Si2–Si3", "group": "SiH₃", "length_ang": 2.348, "bond_order": 0.97, "charge": 0.39}, {"atoms": "Si2–Si4", "group": "SiH₃", "length_ang": 2.356, "bond_order": 0.95, "charge": 0.35}, {"atoms": "Si2–O6", "group": "OH", "length_ang": 1.67, "bond_order": 0.76, "charge": -0.92, "hydrogen_bonds_accepted": 0}], "imaginary_modes_counted_as_real_per_cm": ["26i"]}], "barrier": {"at_25_C_kJ_per_mol": {"ωB97M-V": 175.2, "PBE0-D3(BJ)": 163.4, "r²SCAN-D4": 154.4, "LC-ωPBE-D3(BJ)": 181.2, "CCSD(T)": 188.8, "ωB97M-V in C-PCM": 178.8}, "range_over_the_methods_kJ_per_mol": 34.4, "that_range_as_percent_of_ωB97M-V's_barrier": 20, "by_ωB97M-V_it_runs": "from the separate reactants to saddle 1", "its_parts_by_ωB97M-V_kJ_per_mol": {"energy_in_a_vacuum": 151.9, "the_continuum": -12.3, "zero_point_energy": -4.3, "thermal_enthalpy": -3.8, "minus_T_times_entropy": 43.7}, "the_same_rise_by_the_structures'_B3LYP-D4_kJ_per_mol": 186.1}, "rates": [{"celsius": 25, "barrier_by_ωB97M-V_kJ_per_mol": 175.2, "log10_of_the_rate_per_second_in_pure_water": {"ωB97M-V": -17.9, "PBE0-D3(BJ)": -15.8, "r²SCAN-D4": -14.3, "LC-ωPBE-D3(BJ)": -18.9, "CCSD(T)": -20.3, "ωB97M-V in C-PCM": -18.5}}, {"celsius": 80, "barrier_by_ωB97M-V_kJ_per_mol": 183.2, "log10_of_the_rate_per_second_in_pure_water": {"ωB97M-V": -14.2, "PBE0-D3(BJ)": -12.5, "r²SCAN-D4": -11.2, "LC-ωPBE-D3(BJ)": -15.1, "CCSD(T)": -16.2, "ωB97M-V in C-PCM": -14.8}}, {"celsius": 160, "barrier_by_ωB97M-V_kJ_per_mol": 194.9, "log10_of_the_rate_per_second_in_pure_water": {"ωB97M-V": -10.5, "PBE0-D3(BJ)": -9.1, "r²SCAN-D4": -8.0, "LC-ωPBE-D3(BJ)": -11.3, "CCSD(T)": -12.2, "ωB97M-V in C-PCM": -11.0}}], "net_reaction": {"about": "That bond's reaction with the neutral reagent, between separate molecules in the continuum with no explicit water, each at 1 mol/L but for water, which is pure. Against eight measured equilibria, ωB97M-V's net reactions are 28 kJ/mol (109%) too favourable for the four in which HF replaces a borate's OH, and 6 (47%) off on average for the rest.", "smiles": "O + [SiH3][SiH]([SiH3])[SiH3] >> O[Si]([SiH3])([SiH3])[SiH3] + [H][H]", "free_energy_at_25_C_kJ_per_mol": {"ωB97M-V": -34.3, "PBE0-D3(BJ)": -27.4, "r²SCAN-D4": -38.5, "LC-ωPBE-D3(BJ)": -30.3, "CCSD(T)": -31.4, "ωB97M-V in C-PCM": -41.6}, "energy_without_thermal_terms_by_ωB97M-V_kJ_per_mol": -20.8}, "other_saddles_or_held_points": {"about": "These are the structures' own B3LYP-D4 energies, with no thermal terms, above the reactants' complex. None is on the paths above.", "list": [{"between": ["the products' complex", "an adduct"], "is_a_saddle": true, "energy_kJ_per_mol": 180.6, "changing_bonds_ang": ["Si–Si 2.51", "Si–H 1.56", "H–H 1.32", "O–H 1.04"]}, {"between": ["the reactants' complex", "an adduct"], "is_a_saddle": true, "energy_kJ_per_mol": 182.2, "changing_bonds_ang": ["O–H 2.19"]}]}, "starts_in_the_search": 12749, "series": ["Si–H, with H or SiH₃ on the centre, in which what changes is the number of SiH₃ groups on the centre", "Si–H, with OH or SiH₃ on the centre, in which what changes is the number of SiH₃ groups on the centre", "Si–H, with F or SiH₃ on the centre, in which what changes is the number of SiH₃ groups on the centre", "Si–H, with SiH₃ or GeH₃ on the centre, in which what changes is the number of GeH₃ groups on the centre", "M–H with three M′H₃ groups, in which what changes is the elements M and M′", "Si–H, with SiH₃ or OSiH₃ on the centre, in which what changes is the number of OSiH₃ groups on the centre", "Si(SiH₃)₃–H with each etchant"], "structures_ang": {"the separate cluster": ["Si -0.854 -2.035 -0.219", "Si -0.554 0.232 0.304", "Si -0.176 1.452 -1.663", "Si 1.281 0.477 1.745", "H 0.366 -2.557 -0.890", "H -1.093 -2.835 1.012", "H -2.010 -2.222 -1.136", "H -1.780 0.748 0.977", "H 1.048 0.942 -2.337", "H 0.017 2.896 -1.365", "H -1.322 1.314 -2.602", "H 1.491 1.907 2.096", "H 1.077 -0.292 3.001", "H 2.510 -0.028 1.078"], "the reactants' complex": ["Si 1.049 1.273 -2.664", "Si 0.231 0.488 -0.610", "Si -0.284 -1.795 -0.790", "Si -1.694 1.690 -0.016", "H 1.275 0.685 0.436", "O -0.474 -0.727 3.118", "O 2.012 -1.708 2.291", "H 1.395 2.717 -2.580", "H 0.012 1.099 -3.716", "H 2.265 0.522 -3.075", "H -1.209 -1.997 -1.937", "H -0.952 -2.292 0.442", "H 0.941 -2.602 -1.027", "H -1.409 3.147 0.059", "H -2.755 1.470 -1.034", "H -2.210 1.243 1.306", "H -1.166 -1.057 2.523", "H 1.142 -1.329 2.553", "H 2.377 -1.064 1.667", "H -0.546 0.238 3.054"], "saddle 1": ["Si 2.031 0.006 1.534", "Si 0.114 0.012 0.025", "Si 1.103 -1.206 -1.728", "Si -1.289 -1.408 1.269", "H -1.221 0.123 -1.041", "O -1.967 2.219 -1.431", "O -0.044 1.755 0.038", "H 3.270 0.682 1.027", "H 2.428 -1.417 1.771", "H 1.812 0.589 2.898", "H 2.307 -2.001 -1.345", "H 0.117 -2.140 -2.347", "H 1.540 -0.269 -2.806", "H -2.300 -0.590 2.002", "H -0.595 -2.242 2.294", "H -2.049 -2.326 0.372", "H -1.815 1.153 -1.395", "H -2.812 2.413 -0.981", "H -1.198 2.392 -0.762", "H 0.566 2.253 0.604"], "the products' complex": ["Si 0.820 0.357 -1.710", "Si -0.254 -0.764 0.063", "Si -1.337 -2.675 -0.766", "Si 1.398 -1.401 1.618", "H -1.105 3.344 -1.211", "O -1.415 0.192 0.787", "O -0.383 2.539 1.667", "H 1.782 -0.568 -2.369", "H -0.158 0.823 -2.731", "H 1.576 1.541 -1.218", "H -0.327 -3.567 -1.398", "H -2.012 -3.426 0.327", "H -2.356 -2.315 -1.788", "H 0.814 -2.194 2.735", "H 2.441 -2.227 0.952", "H 2.056 -0.199 2.202", "H 0.522 2.386 1.983", "H -1.087 1.060 1.140", "H -0.276 3.107 0.887", "H -0.699 3.988 -1.170"]}, "run_times": ["search by a learned potential (OrbMol-v2) plus a model of solvation, 3 runs (14 to 20 atoms): 21 to 806 s each on 16 vCPUs (AMD EPYC).", "convergence of saddles, with the descents to their ends, by B3LYP-D4 in C-PCM water, in PySCF, 3 runs (20 atoms): 406 to 439 s each on 8 vCPUs (AMD EPYC, Intel Xeon).", "relaxation of the lowest candidates by B3LYP-D4 in C-PCM water, in PySCF, 2 runs (20 atoms): 233 to 252 s each on 8 vCPUs (Intel Xeon).", "vibrations by B3LYP-D4 in C-PCM water, in PySCF, 5 runs (14 to 20 atoms): 98 to 343 s each on 16 vCPUs (AMD EPYC, Intel Xeon).", "def2-TZVPD single points in PySCF, in four functionals in SMD water, and in ωB97M-V also in C-PCM and a vacuum, 10 runs (2 to 20 atoms): 5 to 347 s each on 4 vCPUs (AMD EPYC, Intel Xeon).", "relaxation of the lowest candidates by B3LYP-D4 in C-PCM water, in PySCF, 5 runs (2 to 15 atoms): 12 to 36 s each on 4 vCPUs (AMD EPYC).", "search by a learned potential (OrbMol-v2) plus a model of solvation, 3 runs (2 to 6 atoms): 10 to 25 s each on 4 vCPUs (AMD EPYC).", "vibrations by B3LYP-D4 in C-PCM water, in PySCF, 3 runs (2 to 6 atoms): 4 to 18 s each on 4 vCPUs (AMD EPYC)."]}